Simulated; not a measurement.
{"formula": "Fe14GaGe", "space_group": "Cmmm", "property": "surface energy and work function", "of": {"face": "(1 1 0)", "terminations": ["Fe3Ge, with 4 Fe at 1.20 Å beneath it as cut", "4 Fe, with Fe3Ga at 1.20 Å beneath it as cut"]}, "method": {"name": "r²SCAN on a slab", "program": "dft", "known_error": "In our r²SCAN tests on four faces of Fe and Ni, work functions were 0.25 to 1.0 eV too low, and Fe's mean surface energy matched measurement; other magnets' are untested."}, "notes": ["The slab was started in the crystal's magnetic order, and no other was tried at the face.", "The surface stress is rough: in our test on one face of a metal, it went from 0.8 to 1.9 N/m with the mesh and the thickness.", "The moments are sizes, for each element's outermost atoms, however deep those lie. Each is within a sphere whose radius is about 0.4 of its atom's shortest bond, so a change in that bond at the face changes the value by that alone.", "The cut breaks 45.1 Fe–Fe (2.46 to 2.85 Å), 12.5 Fe–Ge (2.50 to 2.81 Å) and 2.5 Fe–Ga (2.50 Å) bonds per nm², for the two new faces together.", "The slab's two sides differ, so its energy and stress are their means, and any pair of numbers is in the order of the terminations.", "The slab is bare and stoichiometric. A learned potential (PET-OMat) chose its cut and starting positions, from which r²SCAN relaxed it, with its middle held. A reconstruction may have been missed, and no other thickness was tried.", "The remaining notes are on the crystal's structure and ground state.", "r²SCAN puts the magnetic metals Cr, Fe and Co too low in energy beside many of their compounds, so one that has been made can seem unstable, most of all where that element is among its competing phases.", "r²SCAN can give a metal moments that are too large, or that the real one lacks, and can choose the wrong order."], "values": {"mean_surface_energy_J_per_m2": 2.27, "work_function_eV": [4.21, 3.92], "mean_tensile_surface_stress_averaged_over_directions_N_per_m": 1.7, "outer_atoms_move_out_from_slab_middle_A": [{"Fe": -0.09, "Ge": 0.07}, {"Fe": -0.11}], "moment_within_spheres_of_topmost_atoms_μB": [{"Fe": 2.98}, {"Fe": 2.98}], "their_moment_within_spheres_in_the_crystal_μB": [{"Fe": 2.73}, {"Fe": 2.75}]}, "structure": {"cell": {"a": 5.994, "b": 8.007, "c": 7.979}, "sites": [["Fe", "2a", 0, 0, 0], ["Fe", "2b", 0.5, 0, 0], ["Fe", "4e", 0.25, 0.25, 0], ["Fe", "4f", 0.25, 0.25, 0.5], ["Fe", "8n", 0, 0.2503, 0.2537], ["Fe", "8o", 0.2498, 0, 0.2452], ["Ga", "2c", 0.5, 0, 0.5], ["Ge", "2d", 0, 0, 0.5]], "relaxed_in": "r²SCAN", "starting_structure": "a calculated one from the Alexandria database", "slab": {"atoms": 48, "thickness_A": 14.4, "surface_cell": {"a": 5.0, "b": 7.98, "gamma": 90.0}}}, "ground_state": {"method": "r²SCAN", "program": "dft", "energy_above_hull_meV_per_atom": 28, "magnetic_order": "ferromagnetic"}, "notes_on_the_results": {"notes": ["Another cut of this face gives 2.35 J/m², as the mean of its two sides."]}, "run_times": {"this_property": ["The learned potential PET-OMat, first guess at the structure, which DFT may not use (16 atoms): 8 s on 4 vCPUs (AMD EPYC).", "The learned potential PET-OMat, screening and relaxations of candidate slabs, 3 runs (at most 96 atoms): from 44 s (1 face) to 1.8 min (12 faces) on 16 vCPUs, summing to 3.3 min.", "r²SCAN relaxation in a fixed cell, 4 runs (spin-polarised, cell with vacuum): from 1.8 min (32 atoms, 64 k-points, 5 steps) to 5.9 min (48 atoms, 40 k-points, 6 steps) on 16 vCPUs (AMD EPYC), summing to 16 min.", "r²SCAN single point, 7 runs (spin-polarised): from 46 s (16 atoms, 1,089 k-points) to 5.5 min (48 atoms, 66 k-points, cell with vacuum) on 16 vCPUs, summing to 23 min.", "Together these used 11 vCPU-hours.", "These runs were for 4 cuts of its faces together."]}}